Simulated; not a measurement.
{"formula": "Ca2Fe9O13", "space_group": "C2/m", "property": "a calculation that gave no result", "of": {"calculation": "the analysis of the Fermi level", "settings": {"has_empty_d": true}}, "method": {"name": "the analysis of the Fermi level, for the crystal as relaxed in r²SCAN+U (U = 2.5 eV on Fe)", "program": "dft"}, "notes": ["The remaining notes are on the crystal's structure and ground state.", "r²SCAN+U can choose the wrong magnetic order, or give one to a crystal that really has none."], "caution": "The crystal's structure or ground state is in some doubt; see the notes after the results.", "structure": {"cell": {"a": 10.231, "b": 3.026, "c": 16.728, "beta": 98.71}, "sites": [["Ca", "4i", 0.2765, 0, 0.2719], ["Fe", "2a", 0, 0, 0], ["Fe", "4i", 0.1488, 0, 0.5391], ["Fe", "4i", 0.2569, 0, 0.9176], ["Fe", "4i", 0.4431, 0, 0.6221], ["Fe", "4i", 0.5011, 0, 0.8313], ["O", "2d", 0, 0.5, 0.5], ["O", "4i", 0.0797, 0, 0.6434], ["O", "4i", 0.1012, 0, 0.1131], ["O", "4i", 0.1355, 0, 0.8171], ["O", "4i", 0.1901, 0, 0.4219], ["O", "4i", 0.3774, 0, 0.0294], ["O", "4i", 0.392, 0, 0.7275]], "relaxed_in": "r²SCAN+U (U = 2.5 eV on Fe)", "starting_structure": "a calculated one from the Materials Project"}, "ground_state": {"method": "r²SCAN+U", "program": "dft", "energy_above_hull_meV_per_atom": 27, "magnetic_order": "antiferromagnetic", "kind_of_order_is_decided_in_this_method": false}, "notes_on_the_results": {"notes": ["The DFT code has no result, since this run didn't finish.", "The remaining notes are on the crystal's structure and ground state.", "Started from a learned potential's guess instead, DFT relaxes the crystal into another form, with space group C2/m and 10.59 Å³ per atom, which is 8 meV per atom lower.", "Another structure of this formula, one from the Materials Project in space group C2/m too, with much the same sites, lies 8 meV per atom below the crystal.", "The lowest calculated mixture of competing phases rests on the fitted energy of Fe, with which that metal's compounds are usually off by 0.1 eV for each of its atoms, and seldom by over 0.3. Alloys and other metal-rich compounds of Fe are left out in r²SCAN+U, and one of them might lower the mixture.", "The magnetic order is undecided, since the lowest states are too close to rank with confidence.", "The gap depends on the order: in r²SCAN+U and on the same k-points, another state, with a net moment of 6.0 μB per formula unit, has a gap of 0.24 eV.", "The crystal comes out as a metal with its U, which suits insulators: a U favours moments, and an order of charges or orbitals that would open a gap can be missed."]}, "run_times": {"this_calculation": ["r²SCAN+U single point with density of states, out of memory (48 atoms, 12×12×12 k-mesh, 23×23×23 k-mesh for the density of states, spin-polarised): 55 s on 32 vCPUs (AMD EPYC)."]}}